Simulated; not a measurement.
{"material": "amorphous Si₅₀Al₃₇Ca₁₃ oxynitride with 10% N", "family": "silicate glasses and oxynitrides", "design": {"base": "Si", "second": "Ca", "second_percent": 13, "third": "Al", "third_percent": 37, "fourth": null, "fourth_percent": 0, "nitrogen": 10}, "nominal_atomic_percent": {"Al": 14.2, "Ca": 4.99, "N": 6.16, "O": 55.45, "Si": 19.2}, "method": "One cell of this glass, which learned potentials quenched from the melt and DFT then relaxed. One cell's values scatter about the glass's. Springs kept the hot anions from pairing. So fast a quench leaves more disorder than a real glass has, and the composition may really crystallise or unmix. VASP then calculated the cells in r²SCAN+rVV10 at one k-point, without spin. A cell counts as relaxed if no force is over 0.15 eV/Å. A learned potential proposes how the ions follow a strain or a field, and directions in which it slides are pinned. That can leave one cell's modulus a fifth too high. The moduli are Voigt's averages, an upper bound. Neighbours are counted within 1.32 times the cation's usual distance to its three nearest anions, and their means are over the cations. The mean bond length averages each kind of bond's median. The formation energy is from the elements' crystals and molecules, whose runs had their own cutoff and k-meshes, with no correction. The electrons' responses are plain r²SCAN's. The spectrum is of independent electrons on a finer mesh, with the empty bands raised by HSE06's shift. Tauc's line is fitted where α is 30,000 to 200,000 per cm, and no gap is given where it ends well below the cells' lowest transitions. The index is at 633 nm, from ε∞ in a finite field, with that spectrum's dispersion.", "check_against_measurements": {"summary": "Against measurements on dense films and bulk glasses of oxides and oxynitrides, this method's mean error, and its root-mean-square error in a change, were: density 1% low and 5% (45 cases); Young's modulus 18% low and 21% (29 cases); index 1% high and 3% (34 cases); dielectric constant κ 3% low and 37% (76 cases); Tauc gap 13% low and 23% (31 cases, and 1 with no value). Over amorphous materials of all sorts, they were 1% high and 2% for 50 bond lengths, and 1% high and 13% for 53 coordination numbers. No formation energy or thermal conductivity was compared.", "properties": {"density": {"bar": "met", "least_change_taken_as_resolved": "12%"}, "Young's modulus": {"bar": "missed, with an error in a change of 21% (23% among films), against a bar of 11% and 64% for predicting no change", "least_change_taken_as_resolved": "26%"}, "refractive index": {"bar": "missed, with an error in a change of 4.1% among films, against a bar of 3.5% and 19% for predicting no change", "least_change_taken_as_resolved": "7%"}, "dielectric constant κ": {"bar": "missed, with an error in a change of 37% (45% among films), against a bar of 15% and 90% for predicting no change", "least_change_taken_as_resolved": "45%"}, "Tauc gap": {"bar": "missed, with an error in a change of 23%, against a bar of 9% and 39% for predicting no change", "least_change_taken_as_resolved": "26%"}, "mean bond length": {"bar": "missed, with an error in a change of 2.7% among films, against a bar of 2% and 22% for predicting no change", "least_change_taken_as_resolved": "4%"}, "mean coordination number": {"bar": "missed, with an error in a change of 13% (15% among films), against a bar of 10% and 69% for predicting no change", "least_change_taken_as_resolved": "17%"}}}, "atoms_in_the_cell": {"Al": 14, "Ca": 5, "N": 6, "O": 55, "Si": 19}, "density_g_per_cm3": 2.866, "youngs_modulus_gpa": 126.838, "mean_coordination": 4.553, "mean_bond_length_angstrom": 1.87, "formation_energy_ev_per_atom": -2.913, "static_dielectric_constant": 7.823, "refractive_index": 1.657, "tauc_gap_ev": 5.955, "bulk_modulus_gpa": 90.68, "shear_modulus_gpa": 50.059, "electronic_dielectric_constant": 2.701, "hse06_gap_between_levels_at_gamma_ev": 4.628, "failures": [], "structure_from_the_learned_potential": {"cubic_cell_side_angstrom": 10.649, "positions_angstrom": {"Al": [[4.19, 0.38, 8.177], [8.455, 4.75, 1.577], [0.333, 7.937, 7.689], [10.389, 2.783, 1.621], [3.752, 6.795, 1.689], [2.303, 0.1, 10.394], [5.613, 3.085, 1.932], [6.439, 2.869, 4.933], [1.141, 2.059, 4.286], [7.249, 10.439, 4.258], [8.635, 7.47, 9.057], [3.403, 4.123, 3.858], [2.765, 6.438, 7.65], [6.855, 3.876, 8.122]], "Ca": [[4.876, 8.927, 5.513], [5.592, 8.003, 9.481], [9.146, 7.749, 4.144], [6.164, 5.699, 3.334], [9.67, 2.074, 7.369]], "N": [[1.287, 3.022, 0.73], [9.804, 10.454, 0.874], [3.714, 7.166, 10.554], [6.669, 1.122, 5.316], [1.463, 9.185, 0.053], [8.275, 6.331, 2.487]], "O": [[4.802, 1.21, 9.912], [9.468, 4.769, 0.131], [9.895, 7.812, 0.948], [7.388, 8.934, 5.338], [7.905, 3.848, 4.691], [6.073, 1.438, 1.669], [9.575, 8.119, 6.515], [2.458, 2.705, 3.127], [5.507, 9.714, 0.683], [8.886, 2.248, 0.968], [5.253, 3.363, 3.676], [0.16, 1.467, 2.839], [2.567, 9.224, 4.742], [9.798, 1.286, 9.298], [1.81, 7.427, 8.734], [2.779, 0.786, 1.273], [10.473, 2.97, 5.073], [1.314, 6.457, 6.603], [5.757, 3.664, 9.502], [10.004, 5.495, 4.983], [1.148, 9.35, 7.04], [7.459, 8.205, 7.969], [5.718, 3.667, 6.383], [0.744, 7.406, 4.265], [5.806, 10.489, 7.664], [8.374, 10.571, 7.047], [6.394, 5.658, 7.866], [8.607, 4.097, 8.302], [8.841, 10.48, 3.561], [1.285, 0.8, 5.425], [2.641, 7.865, 2.504], [0.459, 3.836, 8.836], [2.989, 3.738, 9.464], [9.709, 3.987, 2.752], [3.459, 9.71, 9.316], [4.142, 2.272, 7.904], [9.886, 6.298, 8.623], [7.287, 2.151, 7.724], [4.301, 7.368, 7.437], [5.338, 7.515, 2.19], [7.61, 8.808, 1.896], [4.085, 3.027, 0.914], [3.477, 10.532, 6.647], [5.808, 9.803, 3.433], [7.632, 7.22, 10.459], [0.527, 9.534, 3.038], [3.265, 3.125, 5.446], [1.934, 1.423, 9.276], [6.816, 4.233, 1.62], [3.939, 5.281, 2.604], [3.834, 5.021, 7.194], [9.916, 8.739, 9.182], [5.469, 6.483, 5.348], [7.409, 0.492, 10.24], [1.986, 5.056, 4.427]], "Si": [[2.639, 2.359, 1.514], [1.693, 8.529, 3.538], [1.553, 2.969, 9.708], [5.241, 6.093, 6.865], [9.473, 4.051, 4.393], [2.037, 10.173, 6.03], [4.393, 2.9, 9.708], [5.995, 8.961, 2.074], [10.468, 9.074, 0.082], [4.129, 3.402, 6.726], [8.947, 0.998, 10.583], [6.935, 0.794, 6.97], [9.756, 4.757, 9.199], [10.091, 10.639, 2.554], [0.93, 6.003, 5.071], [8.224, 8.965, 6.759], [2.634, 8.242, 9.942], [5.983, 0.604, 0.327], [8.331, 7.457, 1.29]]}}, "structure_relaxed_by_dft": {"cubic_cell_side_angstrom": 10.634, "positions_angstrom": {"Al": [[4.196, 0.364, 8.18], [8.443, 4.739, 1.567], [0.324, 7.916, 7.687], [10.374, 2.785, 1.629], [3.747, 6.763, 1.675], [2.313, 0.094, 10.382], [5.597, 3.076, 1.931], [6.425, 2.868, 4.925], [1.14, 2.074, 4.298], [7.234, 10.418, 4.234], [8.628, 7.476, 9.051], [3.39, 4.109, 3.856], [2.752, 6.421, 7.654], [6.853, 3.88, 8.099]], "Ca": [[4.864, 8.94, 5.532], [5.584, 7.874, 9.483], [9.139, 7.747, 4.141], [6.152, 5.688, 3.329], [9.662, 2.066, 7.332]], "N": [[1.283, 3.024, 0.729], [9.803, 10.46, 0.874], [3.686, 7.111, 10.525], [6.673, 1.122, 5.297], [1.473, 9.168, 0.069], [8.278, 6.313, 2.492]], "O": [[4.811, 1.205, 9.891], [9.454, 4.758, 0.117], [9.887, 7.813, 0.967], [7.369, 8.924, 5.333], [7.877, 3.862, 4.675], [6.071, 1.432, 1.661], [9.552, 8.095, 6.512], [2.45, 2.698, 3.125], [5.5, 9.69, 0.667], [8.865, 2.255, 0.984], [5.229, 3.348, 3.674], [0.156, 1.482, 2.85], [2.562, 9.215, 4.752], [9.801, 1.346, 9.292], [1.792, 7.417, 8.723], [2.778, 0.779, 1.279], [10.447, 2.983, 5.073], [1.316, 6.445, 6.591], [5.753, 3.68, 9.481], [9.976, 5.508, 4.976], [1.13, 9.333, 7.037], [7.442, 8.205, 7.976], [5.7, 3.663, 6.374], [0.753, 7.397, 4.241], [5.803, 10.477, 7.633], [8.373, 10.558, 7.043], [6.384, 5.66, 7.851], [8.607, 4.109, 8.256], [8.842, 10.444, 3.564], [1.262, 0.809, 5.435], [2.676, 7.864, 2.505], [0.471, 3.848, 8.808], [2.987, 3.739, 9.445], [9.696, 3.991, 2.748], [3.464, 9.687, 9.311], [4.137, 2.264, 7.902], [9.886, 6.309, 8.608], [7.285, 2.16, 7.706], [4.288, 7.354, 7.437], [5.347, 7.474, 2.138], [7.599, 8.801, 1.89], [4.079, 3.013, 0.906], [3.46, 10.526, 6.658], [5.782, 9.769, 3.426], [7.634, 7.188, 10.451], [0.555, 9.535, 3.02], [3.239, 3.106, 5.444], [1.941, 1.42, 9.275], [6.806, 4.219, 1.626], [3.926, 5.26, 2.599], [3.819, 5.01, 7.182], [9.904, 8.741, 9.18], [5.435, 6.48, 5.328], [7.413, 0.492, 10.212], [1.959, 5.025, 4.414]], "Si": [[2.631, 2.353, 1.515], [1.71, 8.525, 3.528], [1.549, 2.97, 9.691], [5.223, 6.082, 6.847], [9.448, 4.064, 4.383], [2.02, 10.165, 6.037], [4.394, 2.899, 9.687], [5.978, 8.935, 2.061], [10.463, 9.072, 0.095], [4.113, 3.391, 6.72], [8.942, 1.017, 10.567], [6.933, 0.802, 6.948], [9.749, 4.76, 9.169], [10.087, 10.634, 2.555], [0.924, 5.998, 5.06], [8.205, 8.954, 6.755], [2.629, 8.219, 9.933], [5.984, 0.593, 0.316], [8.324, 7.442, 1.301]]}}, "run_times": ["melt and quench on the learned potential PET-MAD-S 1.6 (with VASP's single points, to correct its pressure), 6 runs (99 atoms): 5,159 to 6,653 s each on 4 vCPUs (AMD EPYC).", "r²SCAN+rVV10 relaxation in VASP, 6 runs (99 atoms): 342 to 1,347 s each on 16 vCPUs (AMD EPYC).", "r²SCAN response to a field in VASP, 4 runs (99 atoms): 578 to 1,484 s each on 16 vCPUs (AMD EPYC, Intel Xeon).", "r²SCAN+rVV10 force constants in VASP, 4 runs (99 atoms): 532 to 841 s each on 16 vCPUs (AMD EPYC).", "r²SCAN+rVV10 elastic constants in VASP, 6 runs (99 atoms): 647 to 2,132 s each on 16 vCPUs (AMD EPYC).", "HSE06 levels in VASP, 4 runs (99 atoms): 92 to 153 s each on 16 vCPUs (AMD EPYC).", "r²SCAN optical spectrum in VASP, 4 runs (99 atoms): 392 to 985 s each on 16 vCPUs (AMD EPYC)."]}